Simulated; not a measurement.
{"formula": "Sr2SnO4", "space_group": "P4_2/ncm", "property": "orbital make-up of the electronic states", "method": {"name": "r²SCAN, with Löwdin's projections of the states", "program": "our DFT code", "known_error": "In our tests on 61 crystals, our DFT code and VASP agreed within 0.05 eV on a centre and 1 point on a share nine times in ten, but another choice of orbitals often changes a share by 10 to 60% of itself, and typically moves a centre by 0.1 eV, or by 0.3 for an early metal's d and 0.7 for a metal's p."}, "notes": ["Our DFT code projects the states on free atoms' orbitals, made orthogonal by Löwdin's method, and our own script averages over energy, so counts and shares are approximate.", "A shell's centre is the mean energy of the middle 80% of its filled states, over all its element's atoms, and its marks are the means around their 10% and 90% points. Its count includes its share of the bonds, so a formally empty shell has one too.", "What a shell has below the lowest energy that is counted, as in the 2s bands of N, O and F, is left out, so its count can be short.", "Energies are from the valence-band top, and states are counted down to −12 eV, or −17 for Sn 5s. A shell may have gaps between its marks, so its centre is a mean and needn't be a level. Weight in a distant band can pull a mark far out, and the centre too.", "The shares of the highest filled and the lowest empty state are means over any states that are degenerate with them. Those within 0.3 eV can differ, since a flatter band nearby can outweigh that state.", "The empty d shell of Sr is projected on for the shares, and not for the counts.", "The d shell of Sr is wide enough to take in part of the neighbours' states, so its weight in the filled states can be too high.", "These states are calculated without spin–orbit coupling, which would split Sn 5p.", "The remaining notes are on the crystal's structure and ground state.", "The gap in r²SCAN is typically 20 to 30% too narrow, by our tests."], "caution": "Some of these results are doubtful; see the notes after them.", "values": {"filled_shells": {"Sn 5s": {"electrons_per_atom": 0.6, "centre_eV": -6.18, "lower_mark_eV": -9.2, "upper_mark_eV": -3.4}, "Sn 5p": {"electrons_per_atom": 0.9, "centre_eV": -3.38, "lower_mark_eV": -5.4, "upper_mark_eV": -1.7}, "O 2p": {"electrons_per_atom": 5.2, "centre_eV": -1.38, "lower_mark_eV": -3.9, "upper_mark_eV": -0.3}}, "shares_within_0.3_eV_of_the_valence_band_top_percent": {"O 2p": 94, "Sr 4d": 4, "the rest": 2}, "shares_within_0.3_eV_of_the_conduction_band_bottom_percent": {"Sn 5s": 24, "O 2p": 18, "Sr 4d": 1, "the rest": 57}, "shares_of_the_highest_filled_state_percent": {"O 2p": 96, "Sr 4d": 3, "the rest": 1}, "shares_of_the_lowest_empty_state_percent": {"Sn 5s": 22, "O 2p": 15, "the rest": 63}}, "structure": {"origin_choice": 2, "cell": {"a": 5.772, "c": 12.501}, "sites": [["Sr", "8i", 0.0117, 0.0117, 0.1468], ["Sn", "4c", 0, 0, 0.5], ["O", "4a", 0.75, 0.25, 0], ["O", "4e", 0.25, 0.25, 0.4752], ["O", "8i", 0.0365, 0.0365, 0.6628]], "relaxed_in": "r²SCAN", "starting_structure": "a calculated one from the Materials Project"}, "ground_state": {"method": "r²SCAN", "program": "our DFT code", "energy_above_hull_meV_per_atom": 0, "magnetic_order": "none"}, "notes_on_the_results": {"notes": ["The rest of the states lies in shells that aren't named, such as most elements' outer s, or in no orbital, as between the atoms. At the conduction-band bottom it is so large that the named shells are a poor description. Most metals' empty p shells aren't projected on, so their neighbours' counts and shares take in part of that weight."]}, "run_times": {"this_property": ["Our DFT code, r²SCAN single point with density of states, 2 runs (28 atoms, 75 k-points, 500-point k-mesh for the density of states): 22 to 32 s each on 16 vCPUs (AMD EPYC).", "Of these, the runs added for the analysis of the shells used 8.5 vCPU-minutes.", "Of these, the runs added for the analysis of the band edges used 5.9 vCPU-minutes."]}}